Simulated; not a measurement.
{"formula": "FeCu4Au5", "space_group": "P4/mmm", "property": "electric field gradients and quadrupole couplings", "method": {"name": "r²SCAN", "program": "dft", "known_error": "These runs use the DFT code's usual PAW data, as the ground state did."}, "notes": ["The gradients are for atoms at rest. Vzz is the tensor's principal value of largest size. A coupling is the size of eQVzz/h, for the isotope's tabulated quadrupole moment Q (Stone, IAEA, INDC(NDS)-0833, 2021). A site's number counts its element's sites in the structure's order.", "Spin–orbit coupling is left out, which can move the gradients at and beside Au. In our tests it moved some heavy elements' by next to nothing, and Bi's in Bi₂Se₃ by over half.", "At Fe, Cu1 and Cu2, a coarser mesh of k-points may change the gradient by up to a quarter, or by 0.04 × 10²¹ V/m² where it is small.", "The gradients are those of the magnetic state, whose order, uneven filling of the orbitals or slight distortion can give a site a gradient or an asymmetry that the structure's symmetry forbids. Where it makes a site's atoms differ, the largest is given. An NQR line leaves out the hyperfine field of that order, which would split it.", "The remaining notes are on the crystal's structure and ground state.", "r²SCAN puts the magnetic metals Cr, Fe and Co too low in energy beside many of their compounds, so one that has been made can seem unstable, most of all where that element is among its competing phases.", "r²SCAN can give a metal moments that are too large, or that the real one lacks, and can choose the wrong order."], "caution": "Some of these results are doubtful; see the notes after them.", "structure": {"cell": {"a": 2.833, "c": 18.24}, "sites": [["Fe", "1a", 0, 0, 0], ["Cu", "2g", 0, 0, 0.203], ["Cu", "2g", 0, 0, 0.4009], ["Au", "1d", 0.5, 0.5, 0.5], ["Au", "2h", 0.5, 0.5, 0.103], ["Au", "2h", 0.5, 0.5, 0.3018]], "relaxed_in": "r²SCAN", "starting_structure": "a calculated one from the Alexandria database"}, "values": {"sites": {"Fe": {"Vzz_1e21_V_per_m2": 7.13, "asymmetry": 0.0}, "Cu1": {"Vzz_1e21_V_per_m2": -0.54, "asymmetry": 0.0, "isotope": "63Cu", "quadrupole_coupling_size_MHz": 2.88, "highest_NQR_line_MHz": 1.44}, "Cu2": {"Vzz_1e21_V_per_m2": -0.95, "asymmetry": 0.0, "isotope": "63Cu", "quadrupole_coupling_size_MHz": 5.04, "highest_NQR_line_MHz": 2.52}, "Au1": {"Vzz_1e21_V_per_m2": 7.49, "asymmetry": 0.0, "Vzz_axis": "along c", "isotope": "197Au", "quadrupole_coupling_size_MHz": 99.0, "highest_NQR_line_MHz": 49.5}, "Au2": {"Vzz_1e21_V_per_m2": 2.15, "asymmetry": 0.0, "Vzz_axis": "along c", "isotope": "197Au", "quadrupole_coupling_size_MHz": 28.4, "highest_NQR_line_MHz": 14.2}, "Au3": {"Vzz_1e21_V_per_m2": 6.92, "asymmetry": 0.0, "Vzz_axis": "along c", "isotope": "197Au", "quadrupole_coupling_size_MHz": 91.6, "highest_NQR_line_MHz": 45.8}}}, "ground_state": {"method": "r²SCAN", "program": "dft", "energy_above_hull_meV_per_atom": 28, "magnetic_order": "antiferromagnetic", "kind_of_order_is_decided_in_this_method": false}, "notes_on_the_results": {"notes": ["At Au2, a coarser mesh of k-points changes the gradient by 10%.", "At Au3, a coarser mesh of k-points changes the gradient by 5%.", "By Löwdin's projections in the DFT code, Au1's d orbitals hold 9.75 electrons, and dxy + dx²−y² − (dxz + dyz)/2 − dz² is −0.02, with z along the axis of Vzz; Au2's d orbitals hold 9.72 electrons, and dxy + dx²−y² − (dxz + dyz)/2 − dz² is 0.00, with z along the axis of Vzz; Au3's d orbitals hold 9.75 electrons, and dxy + dx²−y² − (dxz + dyz)/2 − dz² is −0.02, with z along the axis of Vzz. These counts move charge from anions to cations, so they compare only between sites with like neighbours, and to about 0.03 electron. A positive imbalance makes Vzz more positive, but uneven p orbitals, which aren't counted, often outweigh it.", "The gradient at Au1, Au2 and Au3 is less sure than the known error says. Those of linear gold(I) were 11 to 38% too small, and those of square-planar gold(III) up to 1.9 mm/s off, most of all where the measured one is near zero."]}, "run_times": {"this_property": ["r²SCAN single point with electric field gradients (20 atoms, 648 k-points, spin-polarised): 4.1 min on 16 vCPUs (Intel Xeon).", "r²SCAN single point with electric field gradients on a coarser k-mesh as a check (20 atoms, 288 k-points, spin-polarised): 3.0 min on 16 vCPUs (Intel Xeon).", "r²SCAN single point (20 atoms, 288 k-points, spin-polarised): 49 s on 16 vCPUs (AMD EPYC).", "Together these used 2.1 vCPU-hours."]}}